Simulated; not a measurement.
{"formula": "La6PtBi2", "space_group": "P-62m", "property": "electric field gradients and quadrupole couplings", "method": {"name": "r²SCAN+rVV10", "program": "dft", "known_error": "These runs use the DFT code's usual PAW data, as the ground state did."}, "notes": ["Spin–orbit coupling is left out, which can move the gradients at and beside Pt and Bi. In our tests it moved some heavy elements' by next to nothing, and Bi's in Bi₂Se₃ by over half.", "We haven't compared a gradient at Pt with measurement, so the known error doesn't cover it.", "The remaining notes are on the crystal's structure and ground state.", "r²SCAN+rVV10 can give a metal moments that are too large, or that the real one lacks, and can choose the wrong order."], "caution": "Some of these results are doubtful; see the notes after them.", "structure": {"cell": {"a": 8.876, "c": 4.258}, "sites": [["La", "3f", 0.4085, 0, 0], ["La", "3g", 0.7595, 0, 0.5], ["Pt", "1a", 0, 0, 0], ["Bi", "2d", "1/3", "2/3", 0.5]], "relaxed_in": "r²SCAN+rVV10", "starting_structure": "a calculated one from the Alexandria database"}, "values": {"sites": {"La1": {"Vzz_1e21_V_per_m2": 9.66, "asymmetry": 0.02, "isotope": "139La", "quadrupole_coupling_size_MHz": 48.1, "highest_NQR_line_MHz": 10.3}, "La2": {"Vzz_1e21_V_per_m2": -1.96, "asymmetry": 0.65, "isotope": "139La", "quadrupole_coupling_size_MHz": 9.78, "highest_NQR_line_MHz": 2.0}, "Pt": {"Vzz_1e21_V_per_m2": 24.4, "asymmetry": 0.1}, "Bi": {"Vzz_1e21_V_per_m2": 2.56, "asymmetry": 0.45, "Vzz_axis": "at right angles to c (towards a neighbouring La)", "isotope": "209Bi", "quadrupole_coupling_size_MHz": 26.2, "highest_NQR_line_MHz": 4.29}}}, "ground_state": {"method": "r²SCAN+rVV10", "program": "dft", "energy_above_hull_meV_per_atom": 35, "magnetic_order": "ferrimagnetic", "kind_of_order_is_decided_in_this_method": false}, "notes_on_the_results": {"notes": ["The gradients are for atoms at rest. Vzz is the tensor's principal value of largest size. A coupling is the size of eQVzz/h, for the isotope's tabulated quadrupole moment Q (Stone, IAEA, INDC(NDS)-0833, 2021, and for Bi arXiv:2503.19488). A site's number counts its element's sites in the structure's order.", "The gradient at Pt is what is left of large parts that cancel.", "At La1, La2 and Pt, a coarser mesh of k-points may change the gradient by up to a quarter, or by 0.04 × 10²¹ V/m² where it is small.", "The gradients are those of the magnetic state, whose order, uneven filling of the orbitals or slight distortion can give a site a gradient or an asymmetry that the structure's symmetry forbids. Where it makes a site's atoms differ, the largest is given. Vzz runs from +8.81 to +9.66 at La1 and from −1.96 to −0.26 at La2. An NQR line leaves out the hyperfine field of that order, which would split it.", "The remaining notes are on the crystal's structure and ground state.", "The magnetic order is undecided, since the lowest states are too close to rank with confidence.", "In its magnetic order, a distortion shifts atoms by up to 0.03 Å, which is averaged out in the structure that is given."]}, "run_times": {"this_property": ["r²SCAN+rVV10 single point with electric field gradients (9 atoms, 1,440 k-points, spin-polarised): 9.7 min on 16 vCPUs (Intel Xeon).", "r²SCAN+rVV10 single point with electric field gradients on a coarser k-mesh as a check (9 atoms, 660 k-points, spin-polarised): 3.6 min on 16 vCPUs (Intel Xeon).", "Together these used 3.6 vCPU-hours."]}}